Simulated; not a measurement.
{"formula": "Na5Ti2S6", "space_group": "C2/c", "property": "relaxed structure and formation energy", "method": {"name": "r²SCAN", "program": "dft", "known_error": "On compounds other than oxides and halides in our tests, it missed measured formation enthalpies by 0.06 eV per atom and volumes by 1.6% on average. Its competing phases and elements may have used any of our builds. Put on one zero, their energies agreed within 0.13 meV per atom in nine of ten, but about one magnetic run in fifty ended in another state."}, "notes": ["A learned potential took the relaxation's first steps, and DFT finished it. No distortion of lower symmetry was looked for, except any that an order of spins or orbitals brings, so the crystal may be unstable against one.", "The hull is built from a list of measured and predicted phases of these elements, in the same method. Most of those were relaxed by a learned potential and then loosely by DFT, which in a few left the potential's cell as it was.", "In our tests the cohesive energies of 22 transition metals missed by 0.4 eV per atom on average, and a compound carries its elements' errors in proportion.", "A label such as Na1 counts that element's sites, in the structure's order.", "The formation energy is relative to bcc Na, ω-Ti (lower in r²SCAN than its usual form) and orthorhombic S₈.", "Our list of phases has no other structure of this formula, so none was compared.", "r²SCAN can choose the wrong magnetic order, or give one to a crystal that really has none."], "caution": "Some of these results are doubtful; see the notes after them.", "values": {"formation_energy_eV_per_atom": -1.47, "energy_above_hull_meV_per_atom": 34, "cohesive_energy_eV_per_atom": 3.97, "band_gap_eV": 1.17, "gap_is_direct": false, "least_direct_gap_eV": 1.41, "density_g_per_cm3": 2.12, "volume_Å3_per_atom": 24.23, "magnetic_order": "ferromagnetic", "kind_of_order_is_decided_in_this_method": false, "net_moment_μB_per_formula_unit": 1.0, "dimensions_of_bonding": 3, "is_polar": false, "nearest_neighbours_Å": {"Ti–S": 2.25, "Na–S": 2.76}, "neighbours": {"Na1": "6 S (2 at 2.76, 2 at 2.89 and 2 at 3.59 Å)", "Na2": "5 S at 2.83 to 3.16 Å [distorted NaS₅ square pyramid]", "Na3": "5 S at 2.79 to 3.06 Å [distorted NaS₅ square pyramid]", "Ti": "4 S (2 at 2.25, 1 at 2.33 and 1 at 2.35 Å) and 1 Ti at 2.93 Å [TiS₄ tetrahedron, angles 102 to 113°]", "S1": "1 Ti at 2.25 Å and 5 Na at 2.80 to 2.91 Å", "S2": "1 Ti at 2.25 Å and 4 Na at 2.76 to 2.86 Å", "S3": "2 Ti at 2.33 and 2.35 Å (78° apart) and 4 Na (3 at 3.06 to 3.16 and 1 at 3.59 Å)"}, "shortest_distances_of_other_pairs_Å": {"Na–Ti": 3.41, "Na–Na": 3.73}, "lowest_mixture_of_other_formulas": [{"formula": "Na4TiS4", "space_group": "P-1", "share_of_atoms": 0.692, "formation_energy_eV_per_atom": -1.463, "structure_is_by_analogy": true}, {"formula": "NaTiS2", "space_group": "R-3m", "share_of_atoms": 0.308, "formation_energy_eV_per_atom": -1.597, "structure_is_from": "the Materials Project"}], "energy_above_that_mixture_meV_per_atom": 34}, "structure": {"cell": {"a": 12.045, "b": 6.948, "c": 15.277, "beta": 99.77}, "sites": [["Na", "4e", 0, 0.1621, 0.25], ["Na", "8f", 0.0754, 0.2552, 0.0153], ["Na", "8f", 0.1529, 0.3792, 0.7276], ["Ti", "8f", 0.2227, 0.3777, 0.423], ["S", "8f", 0.0467, 0.4806, 0.3726], ["S", "8f", 0.1502, 0.0091, 0.6567], ["S", "8f", 0.2236, 0.0401, 0.4276]], "relaxed_in": "r²SCAN", "before_relaxation": {"source": "a calculated one from the Alexandria database", "space_group": "C2/c", "cell": {"a": 12.12, "b": 7.028, "c": 15.365, "beta": 99.79}, "sites": [["Na", "4e", 0, 0.163, 0.25], ["Na", "8f", 0.0763, 0.2576, 0.0161], ["Na", "8f", 0.1533, 0.3775, 0.7277], ["Ti", "8f", 0.2227, 0.3779, 0.4229], ["S", "8f", 0.047, 0.4806, 0.3725], ["S", "8f", 0.1505, 0.0088, 0.6565], ["S", "8f", 0.2237, 0.0431, 0.4277]]}}, "notes_on_the_results": {"notes": ["Another state ties with parallel spins, which are shown by convention.", "The lowest orders that were compared lie within 1 meV per magnetic atom of each other, so in this method the crystal would order only below about 10 K, if at all, unless other pairs of spins couple more strongly.", "Through its 6 S, Na1 shares edges with 6 Na and 2 Ti, and corners with 8 Na (Na–S–Na 94 to 169°) and 4 Ti. Through its 5 S, Na2 shares edges with 4 Na and 2 Ti, and corners with 9 Na (Na–S–Na 94 to 169°) and 3 Ti. Through its 5 S, Na3 shares edges with 4 Na and 2 Ti, and corners with 9 Na (Na–S–Na 96 to 165°) and 2 Ti. Through its 4 S, Ti shares edges with 5 Na and 1 Ti, and corners with 7 Na.", "The magnetic order is undecided, since the lowest states are too close to rank with confidence.", "The gap depends on the order: in r²SCAN and on the same k-points, another state, with opposed spins and no net moment, has a gap that is 0.11 eV wider.", "The band gap runs from the top of the valence bands at a point near k = (0.73, 0, −0.27) in the majority spin to the bottom of the conduction bands at the zone-boundary point k = (0.5, 0.5, 0) in the other. The least direct gap within one spin lies at Γ. Here k is in the reciprocal axes of the conventional cell.", "Without a U, the gap in r²SCAN of a compound with moments on an open d shell can be several times too narrow."]}, "run_times": {"relaxation_and_ground_state": ["The learned potential PET-MAD, first guess at the structure, which DFT may not use (26 atoms): 16 s on 4 vCPUs (AMD EPYC).", "r²SCAN single point, 17 runs (spin-polarised): from 7 s (26 atoms, 15 k-points, light settings) to 48 s (52 atoms, 36 k-points) on 16 vCPUs, summing to 5.3 min.", "r²SCAN single point (26 atoms, 15 k-points, light settings): 16 s on 4 vCPUs (Intel Xeon).", "r²SCAN relaxation (26 atoms, 16 k-points, spin-polarised, 6 steps): 41 s on 16 vCPUs (Intel Xeon).", "r²SCAN single point, 3 runs (26 atoms, 15 k-points, spin-polarised, light settings): 38 to 96 s each on 16 vCPUs (Intel Xeon), summing to 3.0 min.", "r²SCAN single point with band energies, 2 runs (26 atoms, 72 k-points, spin-polarised): 31 s (bands at 54 k-points) and 41 s (bands at 24 k-points) on 16 vCPUs.", "Together these used 2.8 vCPU-hours."]}}